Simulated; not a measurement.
{"material": "amorphous SiO₂/largely crystalline HfO₂ with an oxide layer of 75% Ho and 25% Nb", "family": "dipole layers between amorphous silica and largely crystalline hafnia", "design": {"dopant": "Nb", "codopant": "Ho", "share": 75}, "added_cations_1e14_per_cm2": {"Ho": 5.44, "Nb": 1.81}, "method": "Learned potentials made this structure. NEP89 quenched the two films, and PET-MAD relaxed them, and then, with every mass set to 25 u, melted the middle of the stack at 5000 K, held it at 3200 K for 4.5 ps, cooled it to 1400 K in 9 ps and then to 100 K, and relaxed it. r²SCAN in our DFT code at 500 eV (PAW, Γ point, dipole correction) then relaxed it for up to 12 steps, towards 0.12 eV/Å. Atoms tagged 0 stayed where the potentials put them, and those tagged 2 moved as one body. The undoped stacks' and crystalline oxides' values were calculated beforehand in our DFT code, with the same PAW files. A threshold shift is the vacuum step of a blank, which is the same stack with a layer of HfO₂, less this stack's. The learned potential is poor for open 4f shells, so it melted Y in place of Ho, and only the DFT relaxation tells the two apart. There Ho is trivalent, with its 4f electrons held in the core, so their levels are left out of the gap.", "check_against_measurements": "This method missed its check: for six elements, differences between mean shifts were 0.32 V off, where 0.25 was allowed and predicting no change gives 0.44. That supports a large change's direction, and not its size. The other quantities are unchecked. No measured shift was compared for Ho. No measured shift was compared for Nb.", "limits": "There is no silicon channel, gate metal or fixed charge, and the layer was put at the interface by hand. The potentials have no explicit long-range electrostatics. PET-MAD's energies favour large dipoles more than r²SCAN's do, so it probably exaggerates differences between layers. The slab's free faces can set its gap. The melt's height is fixed by an assumed volume for each oxide, which the added thickness mostly repeats.", "note": "This is one small glass. Its step scatters from glass to glass by 0.6 to 1.2 V, depending on the layer, so only the mean of many is a prediction. A state's shares are as our DFT code divides it among the atoms, and another division would give other shares.", "caution": "Some of these results are doubtful; see the notes after them.", "zero_of_the_shifts": "The blank only adds HfO₂ to HfO₂, which should shift nothing, yet its vacuum step lies 0.26 ± 0.05 V from that of the stack with no layer, for an unknown cause. So the zero of these shifts is unsure by about that much, and those from the blank were mostly more negative than the measured ones.", "threshold_shift_of_all_cells_V": {"mean": -0.393, "standard_error": 0.077, "cells": 127, "mean_from_the_stack_with_no_layer": -0.137}, "r2SCAN": {"vacuum_step_hafnia_less_silica_eV": -1.703, "slab_gap_eV": 3.644, "highest_filled_state_shares": {"Si": 0.01, "O": 0.94, "Hf": 0.03, "Ho": 0.01, "Nb": 0.0}, "lowest_empty_state_shares": {"Si": 0.0, "O": 0.37, "Hf": 0.08, "Ho": 0.03, "Nb": 0.52}, "threshold_shift_V": 0.462, "largest_force_left_eV_per_angstrom": 0.089, "dopants": {"Ho": {"effective_coordination_number": 5.34, "oxygen_bond_angstrom": 2.246, "share_of_its_oxygens_on_Si": 0.4, "share_of_its_oxygens_on_Hf": 0.6}, "Nb": {"effective_coordination_number": 4.95, "oxygen_bond_angstrom": 1.947, "share_of_its_oxygens_on_Si": 0.1, "share_of_its_oxygens_on_Hf": 0.7}}, "Si_O_Si_bridges": 40, "oxygens_on_one_Si": 16, "O_O_bonds": 0}, "structure_from_the_learned_potentials": {"cell_angstrom": [10.5, 10.5, 29.0], "elements": "Si Si O O O O Si Si O Si Si Si O O Si O O O O O Si Si Si O Si Si O O Si Si O Si O O O O O Si Si O O O O O O O O O O O Si O Si O O O Si O O O Si O O O O O O O O Si Si O O O O O Hf Hf Hf O O O Hf O O O O O Hf O Hf O Hf O O O O Hf O O Hf O Hf Hf Hf O O Hf Hf O Hf O O O O O Hf O O O O O Hf Hf Hf O Hf O Hf O O O O O O Hf O O O O O Hf O Hf Ho O Ho Ho Nb O O O O Ho O O Ho Ho O O O Nb O O O O", "tags": "1110111010001000001010101001111100010000111001100100101001011110011001011121111112121222212121211222122211121122221211122121211222111122222211211111111111111111111111", "positions_angstrom": [[3.413, 10.341, 14.077], [8.515, 0.746, 9.067], [1.87, 3.741, 10.925], [2.651, 1.291, 7.09], [2.546, 4.894, 16.531], [10.217, 8.553, 11.068], [7.094, 9.082, 13.177], [8.625, 1.405, 5.98], [4.576, 4.359, 12.967], [2.862, 2.906, 7.02], [1.826, 6.92, 8.373], [10.411, 3.842, 5.93], [5.88, 9.082, 12.011], [6.499, 3.457, 7.254], [7.624, 4.631, 7.298], [4.256, 3.054, 6.099], [7.015, 5.874, 6.474], [8.949, 10.359, 5.558], [8.108, 1.559, 10.357], [7.37, 8.236, 5.432], [0.487, 9.394, 9.902], [3.783, 0.12, 7.127], [2.808, 4.429, 9.835], [3.461, 9.398, 6.096], [8.826, 7.749, 11.169], [7.291, 8.768, 8.638], [8.755, 1.414, 7.623], [6.842, 3.338, 14.818], [7.905, 4.258, 15.669], [8.044, 4.962, 10.525], [4.116, 0.796, 10.8], [4.417, 8.312, 12.088], [2.096, 7.242, 5.227], [6.136, 8.044, 7.748], [7.091, 1.838, 5.494], [4.254, 4.873, 10.392], [9.135, 4.276, 6.843], [0.604, 6.722, 5.714], [6.324, 7.329, 6.284], [3.176, 3.6, 8.479], [3.568, 8.912, 13.32], [4.748, 0.717, 13.989], [8.833, 3.863, 11.456], [7.843, 4.937, 8.861], [9.776, 2.42, 5.348], [7.669, 8.171, 10.085], [1.239, 8.323, 8.952], [1.421, 3.504, 6.513], [3.222, 7.095, 7.55], [9.114, 6.198, 10.842], [3.409, 7.758, 6.072], [8.639, 8.682, 7.679], [5.06, 5.256, 11.727], [4.869, 7.239, 5.563], [3.662, 8.645, 10.716], [10.0, 7.893, 5.449], [8.78, 8.806, 6.03], [1.684, 10.36, 10.381], [7.026, 10.352, 8.886], [6.63, 5.253, 11.269], [1.014, 1.687, 13.964], [4.702, 6.76, 12.242], [2.213, 0.736, 13.448], [5.224, 0.85, 6.903], [3.758, 9.966, 8.588], [1.444, 3.26, 14.256], [1.992, 5.81, 9.492], [0.204, 5.249, 5.094], [0.657, 6.54, 7.332], [3.276, 10.136, 10.129], [5.748, 2.313, 6.382], [9.841, 10.34, 9.283], [1.061, 2.245, 20.208], [4.832, 1.333, 17.748], [7.997, 2.522, 23.901], [8.436, 8.298, 16.45], [4.18, 9.976, 17.282], [3.607, 3.138, 17.434], [4.343, 4.395, 20.007], [0.946, 8.058, 18.141], [9.681, 10.405, 17.649], [2.747, 6.027, 23.895], [10.291, 7.555, 19.684], [10.438, 2.525, 23.844], [7.511, 0.697, 18.756], [7.999, 6.021, 23.896], [2.74, 9.526, 23.898], [10.392, 7.778, 21.887], [9.143, 7.774, 23.474], [9.257, 5.71, 19.377], [6.556, 9.522, 22.374], [6.413, 2.801, 20.219], [9.144, 0.771, 23.476], [1.131, 6.062, 20.199], [7.67, 4.269, 22.084], [4.327, 7.847, 17.659], [0.399, 3.528, 17.63], [3.89, 0.773, 23.474], [5.142, 0.772, 21.889], [7.672, 0.77, 22.088], [2.431, 0.69, 19.766], [5.143, 7.771, 21.887], [3.89, 7.775, 23.471], [3.893, 4.274, 23.475], [5.651, 0.965, 19.627], [6.288, 9.514, 20.284], [10.414, 6.084, 16.613], [1.307, 6.027, 22.368], [5.089, 2.756, 13.98], [2.519, 4.256, 19.032], [6.557, 6.021, 22.373], [7.671, 7.773, 22.086], [5.142, 4.272, 21.891], [10.394, 0.773, 21.888], [1.126, 9.746, 20.29], [10.439, 6.026, 23.841], [0.374, 4.136, 19.533], [6.962, 7.619, 18.416], [3.862, 6.367, 19.86], [2.42, 7.777, 22.08], [2.422, 0.776, 22.082], [7.667, 0.075, 12.988], [6.556, 2.519, 22.374], [0.712, 4.312, 15.871], [1.304, 9.527, 22.368], [2.988, 9.895, 15.628], [7.649, 4.39, 19.234], [10.435, 9.527, 23.843], [1.307, 2.525, 22.37], [2.745, 2.526, 23.9], [9.3, 3.652, 15.094], [10.436, 1.985, 12.792], [7.676, 4.225, 17.277], [6.261, 2.368, 12.356], [5.181, 9.522, 23.841], [9.144, 4.27, 23.471], [5.187, 2.522, 23.848], [5.189, 6.026, 23.847], [7.992, 9.522, 23.906], [2.421, 4.275, 22.084], [0.03, 5.867, 13.995], [5.379, 7.728, 19.655], [10.393, 4.271, 21.885], [0.767, 10.0, 16.565], [8.272, 2.251, 13.027], [8.904, 9.026, 19.639], [0.393, 4.194, 12.314], [6.193, 0.681, 11.113], [9.702, 7.019, 15.234], [3.838, 2.233, 19.893], [3.94, 2.806, 15.597], [6.156, 9.634, 17.057], [6.339, 5.798, 20.216], [6.36, 7.399, 16.247], [7.829, 5.888, 15.301], [4.016, 9.91, 19.371], [2.515, 6.458, 18.115], [9.54, 0.886, 19.769], [0.45, 0.997, 15.319], [8.244, 7.981, 12.68], [0.307, 8.514, 15.248], [7.892, 9.39, 18.0], [6.414, 8.514, 14.485], [5.062, 4.242, 18.162], [2.138, 0.542, 17.8], [9.081, 3.067, 19.686]]}, "structure_after_r2SCAN": {"cell_angstrom": [10.5, 10.5, 29.0], "elements": "Si Si O O O O Si Si O Si Si Si O O Si O O O O O Si Si Si O Si Si O O Si Si O Si O O O O O Si Si O O O O O O O O O O O Si O Si O O O Si O O O Si O O O O O O O O Si Si O O O O O Hf Hf Hf O O O Hf O O O O O Hf O Hf O Hf O O O O Hf O O Hf O Hf Hf Hf O O Hf Hf O Hf O O O O O Hf O O O O O Hf Hf Hf O Hf O Hf O O O O O O Hf O O O O O Hf O Hf Ho O Ho Ho Nb O O O O Ho O O Ho Ho O O O Nb O O O O", "tags": "1110111010001000001010101001111100010000111001100100101001011110011001011121111112121222212121211222122211121122221211122121211222111122222211211111111111111111111111", "positions_angstrom": [[3.589, 10.409, 13.842], [8.54, 0.722, 9.057], [1.97, 3.74, 10.928], [2.651, 1.291, 7.09], [2.803, 4.985, 16.229], [10.233, 8.58, 11.063], [7.104, 9.069, 13.06], [8.625, 1.405, 5.98], [4.712, 4.384, 12.957], [2.862, 2.906, 7.02], [1.826, 6.92, 8.373], [10.411, 3.842, 5.93], [5.924, 9.031, 11.862], [6.499, 3.457, 7.254], [7.624, 4.631, 7.298], [4.256, 3.054, 6.099], [7.015, 5.874, 6.474], [8.949, 10.359, 5.558], [8.169, 1.499, 10.383], [7.37, 8.236, 5.432], [0.503, 9.395, 9.886], [3.783, 0.12, 7.127], [2.868, 4.443, 9.83], [3.461, 9.398, 6.096], [8.868, 7.738, 11.139], [7.291, 8.768, 8.638], [8.755, 1.414, 7.623], [7.062, 3.354, 14.651], [8.169, 4.314, 15.392], [8.094, 4.98, 10.489], [4.118, 0.73, 10.822], [4.45, 8.282, 11.961], [2.096, 7.242, 5.227], [6.136, 8.044, 7.748], [7.091, 1.838, 5.494], [4.343, 4.852, 10.349], [9.135, 4.276, 6.843], [0.604, 6.722, 5.714], [6.324, 7.329, 6.284], [3.176, 3.6, 8.479], [3.616, 8.945, 13.158], [4.99, 0.684, 13.765], [8.906, 3.841, 11.314], [7.843, 4.937, 8.861], [9.776, 2.42, 5.348], [7.708, 8.147, 10.06], [1.239, 8.323, 8.936], [1.421, 3.504, 6.513], [3.222, 7.095, 7.55], [9.187, 6.194, 10.813], [3.409, 7.758, 6.072], [8.639, 8.682, 7.679], [5.137, 5.258, 11.685], [4.869, 7.239, 5.563], [3.652, 8.578, 10.61], [10.0, 7.893, 5.449], [8.78, 8.806, 6.03], [1.688, 10.356, 10.379], [7.026, 10.352, 8.886], [6.711, 5.305, 11.264], [1.212, 1.77, 13.714], [4.716, 6.743, 12.174], [2.438, 0.847, 13.213], [5.224, 0.85, 6.903], [3.758, 9.966, 8.588], [1.616, 3.352, 13.966], [2.031, 5.818, 9.497], [0.204, 5.249, 5.094], [0.657, 6.54, 7.332], [3.27, 10.103, 10.117], [5.748, 2.313, 6.382], [9.867, 10.328, 9.236], [1.424, 2.331, 19.87], [5.197, 1.404, 17.398], [8.352, 2.614, 23.541], [8.678, 8.386, 16.11], [4.532, 10.064, 16.945], [3.768, 3.136, 17.163], [4.716, 4.472, 19.629], [1.357, 8.18, 17.772], [10.003, 10.452, 17.352], [3.103, 6.119, 23.535], [10.699, 7.691, 19.334], [10.794, 2.617, 23.484], [7.896, 0.81, 18.446], [8.354, 6.113, 23.536], [3.096, 9.618, 23.538], [10.748, 7.87, 21.527], [9.499, 7.866, 23.114], [9.641, 5.807, 19.065], [6.912, 9.614, 22.014], [6.74, 2.909, 19.858], [9.5, 0.863, 23.116], [1.512, 6.188, 19.836], [8.025, 4.361, 21.724], [4.677, 7.908, 17.349], [0.75, 3.579, 17.318], [4.246, 0.866, 23.114], [5.498, 0.864, 21.529], [8.027, 0.862, 21.728], [2.782, 0.77, 19.439], [5.499, 7.864, 21.527], [4.246, 7.867, 23.111], [4.249, 4.366, 23.116], [6.021, 1.065, 19.249], [6.652, 9.61, 19.913], [10.655, 6.187, 16.346], [1.663, 6.119, 22.008], [5.307, 2.763, 13.864], [2.837, 4.358, 18.737], [6.912, 6.113, 22.013], [8.026, 7.866, 21.726], [5.498, 4.365, 21.531], [10.75, 0.866, 21.528], [1.469, 9.799, 19.931], [10.795, 6.118, 23.481], [0.74, 4.235, 19.206], [7.318, 7.681, 18.137], [4.224, 6.441, 19.524], [2.776, 7.87, 21.72], [2.778, 0.869, 21.722], [7.701, 0.042, 12.829], [6.912, 2.612, 22.014], [0.976, 4.436, 15.581], [1.66, 9.619, 22.009], [3.195, 9.975, 15.404], [8.055, 4.489, 18.952], [10.79, 9.619, 23.483], [1.663, 2.618, 22.011], [3.101, 2.618, 23.54], [9.561, 3.752, 14.791], [10.585, 2.007, 12.581], [8.01, 4.293, 17.014], [6.356, 2.419, 12.172], [5.537, 9.614, 23.481], [9.5, 4.363, 23.111], [5.543, 2.614, 23.488], [5.545, 6.118, 23.487], [8.348, 9.615, 23.546], [2.777, 4.368, 21.724], [0.264, 5.971, 13.725], [5.699, 7.83, 19.312], [10.749, 4.364, 21.526], [1.105, 10.059, 16.273], [8.426, 2.151, 12.692], [9.265, 9.101, 19.332], [0.426, 4.259, 12.194], [6.176, 0.665, 11.079], [9.947, 7.128, 14.959], [4.174, 2.316, 19.502], [3.958, 2.675, 15.328], [6.494, 9.715, 16.824], [6.687, 5.866, 19.868], [6.653, 7.391, 16.044], [8.063, 5.94, 15.035], [4.365, 9.994, 19.017], [2.888, 6.53, 17.788], [9.912, 0.974, 19.407], [0.698, 1.066, 15.078], [8.277, 7.958, 12.647], [0.56, 8.612, 14.961], [8.22, 9.476, 17.714], [6.375, 8.561, 14.362], [5.276, 4.293, 17.746], [2.47, 0.76, 17.496], [9.452, 3.138, 19.386]]}, "notes_on_the_results": {"known_limit": "Where our DFT code holds a lanthanide's 4f shell in the core, it uses pslibrary's PAW files with an added f projector. That projector was set by agreement with VASP, so a repeat in VASP isn't wholly independent. "}, "run_times": ["melt and quench of 2 cells with the learned potential PET-MAD, 64 runs (166 atoms): 2,017 to 4,886 s each on 4 vCPUs (AMD EPYC, Intel Xeon).", "r²SCAN relaxation in our DFT code, 128 runs (166 atoms): 128 to 1,450 s each on 16 vCPUs (AMD EPYC, Intel Xeon).", "HSE06 single point in our DFT code, 4 runs (166 atoms): 413 to 630 s each on 16 vCPUs (AMD EPYC)."]}